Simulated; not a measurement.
{"formula": "CaAg2Ge2", "space_group": "I4/mmm", "property": "dilute substitutional solute", "of": {"solute": "P"}, "method": {"name": "r²SCAN supercell, relaxed in a fixed cell and corrected for its strain", "program": "dft", "known_error": "In pure non-magnetic metals, plain r²SCAN missed 22 measured heats of solution by 0.13 eV on average and up to 0.5, 32 changes of volume by 0.6 Å³ and up to 3.8, with transition metals' the worst, and 18 bindings with a vacancy by 0.07 eV and up to 0.2, and all three heats at saturation were 0.3 to 0.7 eV too high; no compound was checked."}, "notes": ["One atom of P took the place of one of Ge or Ag or Ca in a supercell of 50 atoms that repeats every 9.7 Å, and the atoms were relaxed in the fixed cell. Each of three unlike sites was calculated."], "caution": "Some of these results are doubtful; see the notes after them.", "values": {"replaces": "Ge", "heat_of_solution_from_its_element_eV": -0.6, "chemical_potential_of_the_replaced_atom_for_that_heat_from_its_element_eV": -0.09, "heat_of_solution_at_saturation_eV": 0.43, "change_of_volume_Å3_per_solute_atom": -3.4}, "structure": {"cell": {"a": 4.323, "c": 10.895}, "sites": [["Ca", "2a", 0, 0, 0], ["Ag", "4d", 0, 0.5, 0.25], ["Ge", "4e", 0, 0, 0.3901]], "relaxed_in": "r²SCAN", "starting_structure": "a measured one from the Crystallography Open Database"}, "ground_state": {"method": "r²SCAN", "program": "dft", "energy_above_hull_meV_per_atom": 14, "magnetic_order": "none"}, "notes_on_the_results": {"notes": ["Its heat of solution on Ge is −0.60 eV, counted from black P (space group Cmce; measured enthalpies usually start from red P or else from white P, which lies higher), so dissolving it gives off heat. That is for the growth of the host that favours the solute most, with a chemical potential, counted from the element at 0 K, of −0.09 eV for Ge, in equilibrium with elemental Ag, solid CaGe₂ from the Materials Project and solid CaAgGe from the Materials Project. The heat would be 0.89 eV on Ag and 2.46 eV on Ca, in the growth that favours each. So those differences needn't be site preferences. The P prefers the site of Ge to that of Ag by 1.49 eV where the host is grown poorest in Ge, and the site of Ge to that of Ag by 1.41 eV where it is poorest in Ag or Ca. At saturation the heat on Ge is 0.43 eV, with chemical potentials, counted from the elements at 0 K, of −0.95 eV for P and 0.00 eV for Ge, in equilibrium with elemental Ag, elemental Ge, solid CaGe₂ from the Materials Project and solid CaAgP from the Materials Project. The higher the heat at saturation, the less dissolves.", "With the P on Ge, relaxing moves the nearest atoms: 1 Ge by 0.01 Å outwards; 4 Ag by 0.03 Å inwards. The P ends 0.08 Å off the site, and as nearest neighbours has 1 Ge at 2.32 Å and 4 Ag at 2.66 Å. By the cell's stress and the host's bulk modulus, each atom of P would shrink the crystal by 3.4 Å³, or 17% of a mean atom's volume. This state has no moments, and no run started with one on the solute.", "On Ag the P would change the volume by +0.9 Å³, and has 4 Ge at 2.53 Å and 4 Ag at 3.16 to 3.18 Å. On Ca it would change the volume by +3.4 Å³, ends 1.27 Å off the site, and has 4 Ge at 2.62 to 2.67 Å, 2 Ag at 2.94 to 3.00 Å and 1 Ca at 3.10 Å.", "No site between the atoms was calculated. Each cell was relaxed again after the P had been pushed 0.3 Å off its place, so that no symmetry could hold it. That lowered the cell's energy by 1.34 eV for the lone P on Ca, and the results above are for that form. A lower form may still have been missed. Zero-point motion and the entropy of vibrations are left out."]}, "run_times": {"this_property": ["Choice of a supercell: 3 s on 16 vCPUs (AMD EPYC).", "r²SCAN single point (5 atoms, 1,440 k-points): 89 s on 4 vCPUs (Intel Xeon 6975P-C).", "r²SCAN single point, 10 runs: from 20 s (5 atoms, 1,440 k-points) to 3.9 min (50 atoms, 144 k-points) on 16 vCPUs, summing to 18 min.", "r²SCAN relaxation in a fixed cell, 10 runs (50 atoms, 18 k-points): from 22 s (4 steps) to 99 s (9 steps) on 16 vCPUs (AMD EPYC), summing to 9.1 min.", "Together these used 7.2 vCPU-hours.", "Its runs, timed or not, include those on the perfect crystal, but not any shared ones behind its elements' energies and its competing phases."]}}